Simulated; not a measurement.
{"formula": "LaPtSnH2", "space_group": "P6_3/mmc", "property": "plasma frequency and Fermi velocity", "method": {"name": "r²SCAN", "program": "The DFT code and BoltzTraP2 26.3.1", "known_error": "In our tests on 28 metals, its plasma frequencies missed the measured ones by 13% in the median and were mostly too high, most of all in the magnets Fe and FeSn, at 1.7 and 2.6 times the measured."}, "notes": ["BoltzTraP2 interpolated the bands from 120 irreducible k-points. The sums over the Fermi surface are at 300 K, without spin–orbit coupling. The plasma frequency is Drude's, unscreened. All electrons are taken to have one mean free path λ, which isn't calculated. Correlations that make electrons heavier are left out."], "structure": {"cell": {"a": 4.63, "c": 8.651}, "sites": [["La", "2a", 0, 0, 0], ["Pt", "2c", "1/3", "2/3", 0.25], ["Sn", "2d", "1/3", "2/3", 0.75], ["H", "4f", "1/3", "2/3", 0.054]], "relaxed_in": "r²SCAN", "starting_structure": "a calculated one, made by putting other elements into a structure from the Materials Project or the Crystallography Open Database and relaxing it with the learned potential PET-OMat"}, "values": {"plasma_frequency_eV": 4.2, "rms_fermi_velocity_1e5_m_per_s": 6.82, "resistivity_times_mean_free_path_1e-16_ohm_m2": 19.7, "lowest_plasma_frequency_eV": 3.38, "highest_plasma_frequency_eV": 5.48, "resistivity_times_mean_free_path_along_best_axis_1e-16_ohm_m2": 12.3, "resistivity_times_mean_free_path_along_worst_axis_1e-16_ohm_m2": 28.2}, "ground_state": {"method": "r²SCAN", "program": "dft", "energy_above_hull_meV_per_atom": 0, "magnetic_order": "none"}, "notes_on_the_results": {"notes": ["The plasma frequency is 3.38 eV in the ab plane and 5.48 along c, with a root mean square of 4.20. On their own k-mesh, these sums have 0.23 states per eV and atom at the Fermi level.", "The resistivity times λ is 28.2 × 10⁻¹⁶ Ω m² in the ab plane and 12.3 along c, with a harmonic mean of 19.7."]}, "run_times": {"this_property": ["r²SCAN single point with band energies (10 atoms, 405 k-points, bands at 56 k-points): 15 s on 4 vCPUs (Intel Xeon).", "r²SCAN single point with band energies, 2 runs (10 atoms, 405 k-points): 10 s (bands at 120 k-points) and 13 s (bands at 320 k-points) on 16 vCPUs (Intel Xeon).", "BoltzTraP2, band interpolation and Boltzmann transport, 2 runs (10 atoms, 6 bands): 4 s (56 irreducible k-points) and 5 s (120 irreducible k-points) on 4 vCPUs (AMD EPYC).", "Together these used 7.7 vCPU-minutes."]}}